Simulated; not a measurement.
{"formula": "ZnTe", "crystal": "ZnTe", "space_group": "F-43m", "property": "how much a point defect lowers the lattice thermal conductivity", "of": {"defect": "Sn on Te's site", "site": "4c (0.25, 0.25, 0.25)", "charge": -2, "unpaired_electrons": 0, "guest's_distance_from_that_site_in_r²SCAN_Å": 0.01, "masses_amu": {"Sn": 118.7, "Te": 127.6}, "1e20_per_cm3_as_percent_of_the_atoms": 0.29}, "series": ["Defects on Te's site in ZnTe, at a charge of −2, as scatterers of heat", "Sn on Te's site in ZnTe, at each charge, as a scatterer of heat", "Sn on Te's site in different crystals, at a charge of −2, as a scatterer of heat"], "method": {"programs": "VASP 6.6.1 for the forces, phono3py 4.13 for three-phonon scattering and the Boltzmann equation, FourPhonon 1.3 for four-phonon scattering, and our own scripts for the sum over the three lowest branches, isotope scattering (by Tamura's formula), relaxations, force constants and T-matrix", "steps": ["The defect's spin and starting structure were taken from a separate search of ours in VASP, among several structures. By that search's energies in r²SCAN+rVV10, set against HSE06's band edges, this is its stable charge for Fermi levels from 1.51 to 2.32 eV above the valence-band top, in a gap of 2.32 eV.", "It was relaxed in r²SCAN in supercells of 64 and 216 sites, and from r²SCAN's structure in HSE06 and in PBEsol in 64, each at that method's own lattice constants, in a uniform background charge. Since one k-point can distort a defect in the small supercell, r²SCAN relaxed it there with 4 symmetric ones, and the force that one alone then leaves was taken out of the other two methods' relaxations. Its distances and stretching constants are given for the large supercell in r²SCAN, and for the small one in the other two.", "In each of those, force constants were calculated for the guest and its first neighbours, and for any far-moved or spin-bearing atoms and their neighbours, by moves of ±0.02 Å, with symmetry used for equivalent atoms. In r²SCAN's small supercell that was done for the nearest 17 atoms, out to about the second neighbours, and every method takes the outer ones' part from there. HSE06 and PBEsol take the change from the small supercell to the large one from r²SCAN. Further out, to about 12 Å, the change in the force constants comes from the defect's strain and the pure crystal's third-order constants.", "Each phonon's rate of scattering is the T-matrix's, which holds to all orders for one defect in an endless crystal (after Mingo and others, 2010). It's averaged over the defect's orientations, multiplied by the concentration, and added to the phonon's other rates. A rate that is given for a frequency is a weighted mean over the phonons within about 12% of it, each scaled to it as the fourth power (or within about 20% and as the square, for the pure crystal's). So near a sharp resonance it can be far from the rate at that very frequency. Mass and bonds interfere, so their separate parts don't add up to the whole. A resonance here is a frequency at which one scattering channel's phase shift rises through an odd multiple of π/2, where that channel scatters as strongly as it can. It may be sharp or very broad, and is counted only if the shift goes on by at least 0.1π before it falls back. The shifts are found with the crystal's spectrum smoothed over about 0.2% of its highest frequency, so a resonance that needs a sharper feature of that spectrum, such as a flat band's edge, isn't counted. In 200 tests on coarser grids of frequencies and wavevectors, 96% gave the same result within 3%. In the others the lowest resonance moved by up to 60%, or was found on only one grid.", "The pure crystal was relaxed in each method, at 0 K and with no thermal expansion. HSE06's was relaxed in r²SCAN with the hybrid's change in the forces and stress added, as found in a supercell of 64 atoms.", "Its harmonic force constants come from moving each atom by ±0.02 Å, in r²SCAN in a supercell of 216 atoms. HSE06's and PBEsol's are those, plus the method's own difference from r²SCAN in 64 atoms. Each supercell has one k-point, away from Γ, and a cutoff of 420 eV. The dipoles' long-range part has VASP's Born charges in PBEsol, and the electronic permittivity in r²SCAN from our DFT code. It's multiplied by 1.06 in HSE06 and 0.84 in PBEsol, as fitted to their distant force constants.", "Its third- and fourth-order constants were fitted to the forces in small, randomly shaken supercells, in r²SCAN and in PBEsol. HSE06 has no fit of its own. It takes r²SCAN's, with the third order multiplied by 0.99, the ratio of the two methods' cubic forces in one shaken supercell.", "The conductivity is the lattice's alone, with three-phonon, four-phonon and natural isotope scattering, and is a mean over directions unless one is named. Relaxation times were summed over a mesh of 29,791 wavevectors, except in the three lowest branches, which our own script summed over 6,000 distinct ones that crowd towards Γ. There the three- and four-phonon rates are interpolated, with the three-phonon ones near Γ calculated on meshes two and four times as fine. For longer waves than were calculated, both are taken to fall as the square of the frequency. What the full solution of the Boltzmann equation adds to the relaxation times' result was taken from a mesh of 9,261 wavevectors, and the tunnelling between branches was added."], "known_error": "This method missed our pass mark against measurements at 300 K. For 11 impurities that give few free carriers, r²SCAN's added thermal resistivity is typically off by a factor of 1.6, either way, where the mark was 1.5. The worst three are off by 2.5 to 3, and the conductivity itself typically by 22%. Of 21 pairs of their samples that differ clearly, 15 are in the right order. A twelfth impurity gave no result. It's much worse for dopants that give free carriers. For five in Si, 3C-SiC and GaN, the measured added resistivity is typically four times r²SCAN's, and can be far more, probably because the carriers' own scattering is left out. So these values aren't those of a crystal with that many free carriers. The change in the force constants is cut off beyond the nearest atoms, in every method alike. Against r²SCAN's own forces for a frozen sound wave, on ten dopants, that put the bonds' part of the scattering off by about 10% in the middle of the acoustic band, and by a typical factor of 1.5 (2.7 at worst) at the lowest frequencies tested, either way. Against published calculations of 12 defects, r²SCAN's added resistivity is within 40% for nine. For three shallow dopants it's about two to four times smaller than theirs, which we haven't explained."}, "results": {"r²SCAN": {"mean_conductivity_at_300_K_without_free_carriers_W_per_m_K": {"pure": 18.3, "1e17 per cm³": 18.2, "1e18 per cm³": 18.2, "1e19 per cm³": 17.6, "1e20 per cm³": 13.9, "1e21 per cm³": 6.63}, "defects_per_cm3_that_lower_it_by": {"a tenth": 3e+19, "half": 4.5e+20}, "with_1e20_defects_per_cm3": {"fall_at_300_K_percent": 24, "added_thermal_resistivity_at_300_K_m_K_per_kW": 17, "conductivity_at_300_K_with_part_of_the_scattering_W_per_m_K": {"the change of mass alone": 18.2, "the change of the bonds alone": 13.8}, "other_conductivities_W_per_m_K": {"at 200 K": {"pure": 29.7, "with_defects": 20.1}, "at 400 K": {"pure": 12.8, "with_defects": 10.4}, "at 600 K": {"pure": 7.64, "with_defects": 6.72}, "with boundaries that limit free paths to 20 nm, at 300 K": {"pure": 3.06, "with_defects": 2.45}, "with boundaries that limit free paths to 100 nm, at 300 K": {"pure": 6.65, "with_defects": 4.99}, "with boundaries that limit free paths to 1000 nm, at 300 K": {"pure": 13.0, "with_defects": 9.74}}, "below_which_half_of_the_heat_is_carried_by_relaxation_times_at_300_K": {"frequency_THz": {"pure": 1.0}, "free_path_nm": {"pure": 380}}, "mean_scattering_rates_of_phonons_at_300_K_per_ns": {"0.5 THz": {"by_the_defects": 0.073, "by_their_mass_alone": 0.00044, "by_their_bonds_alone": 0.073, "in_the_pure_crystal": 3.7}, "1 THz": {"by_the_defects": 2.8, "by_their_mass_alone": 0.011, "by_their_bonds_alone": 2.9, "in_the_pure_crystal": 6.8}, "1.5 THz": {"by_the_defects": 71, "by_their_mass_alone": 0.12, "by_their_bonds_alone": 75, "in_the_pure_crystal": 49}, "2 THz": {"by_the_defects": 49, "by_their_mass_alone": 0.18, "by_their_bonds_alone": 51, "in_the_pure_crystal": 67}}}, "lowest_resonance": "none up to 2.9 THz, below which over 90% of the pure crystal's heat is carried", "the_guest's_neighbours": [{"to": "4 Zn", "distance_Å": 2.51, "stretching_constant_eV_per_Å2": 7.1}], "Te's_neighbours_in_the_pure_crystal": [{"to": "4 Zn", "distance_Å": 2.65, "stretching_constant_eV_per_Å2": 3.4}], "principal_stiffnesses_against_moving_that_atom_alone_eV_per_Å2": {"Sn": [10.9, 10.9, 10.9], "Te in the pure crystal": [7.6, 7.6, 7.6]}}, "HSE06": {"mean_conductivity_at_300_K_without_free_carriers_W_per_m_K": {"pure": 17.5, "1e17 per cm³": 17.5, "1e18 per cm³": 17.4, "1e19 per cm³": 16.8, "1e20 per cm³": 13.0, "1e21 per cm³": 6.04}, "defects_per_cm3_that_lower_it_by": {"a tenth": 2.7e+19, "half": 4e+20}, "with_1e20_defects_per_cm3": {"fall_at_300_K_percent": 26, "added_thermal_resistivity_at_300_K_m_K_per_kW": 20, "conductivity_at_300_K_with_part_of_the_scattering_W_per_m_K": {"the change of mass alone": 17.4, "the change of the bonds alone": 12.9}, "other_conductivities_W_per_m_K": {"at 200 K": {"pure": 28.4, "with_defects": 18.7}, "at 400 K": {"pure": 12.2, "with_defects": 9.78}, "at 600 K": {"pure": 7.27, "with_defects": 6.33}, "with boundaries that limit free paths to 20 nm, at 300 K": {"pure": 2.95, "with_defects": 2.33}, "with boundaries that limit free paths to 100 nm, at 300 K": {"pure": 6.41, "with_defects": 4.73}, "with boundaries that limit free paths to 1000 nm, at 300 K": {"pure": 12.5, "with_defects": 9.23}}, "below_which_half_of_the_heat_is_carried_by_relaxation_times_at_300_K": {"frequency_THz": {"pure": 1.0}, "free_path_nm": {"pure": 390}}, "mean_scattering_rates_of_phonons_at_300_K_per_ns": {"0.5 THz": {"by_the_defects": 0.078, "by_their_mass_alone": 0.00045, "by_their_bonds_alone": 0.078, "in_the_pure_crystal": 3.7}, "1 THz": {"by_the_defects": 3.2, "by_their_mass_alone": 0.011, "by_their_bonds_alone": 3.4, "in_the_pure_crystal": 6.9}, "1.5 THz": {"by_the_defects": 79, "by_their_mass_alone": 0.12, "by_their_bonds_alone": 83, "in_the_pure_crystal": 51}, "2 THz": {"by_the_defects": 54, "by_their_mass_alone": 0.18, "by_their_bonds_alone": 56, "in_the_pure_crystal": 69}}}, "lowest_resonance": "none up to 2.8 THz, below which over 90% of the pure crystal's heat is carried", "the_guest's_neighbours": [{"to": "4 Zn", "distance_Å": 2.52, "stretching_constant_eV_per_Å2": 7.0}], "Te's_neighbours_in_the_pure_crystal": [{"to": "4 Zn", "distance_Å": 2.66, "stretching_constant_eV_per_Å2": 3.4}], "principal_stiffnesses_against_moving_that_atom_alone_eV_per_Å2": {"Sn": [10.6, 10.6, 10.6], "Te in the pure crystal": [7.5, 7.5, 7.5]}}, "PBEsol": {"mean_conductivity_at_300_K_without_free_carriers_W_per_m_K": {"pure": 21.6, "1e17 per cm³": 21.6, "1e18 per cm³": 21.5, "1e19 per cm³": 20.4, "1e20 per cm³": 15.0, "1e21 per cm³": 6.61}, "defects_per_cm3_that_lower_it_by": {"a tenth": 2e+19, "half": 2.9e+20}, "with_1e20_defects_per_cm3": {"fall_at_300_K_percent": 30, "added_thermal_resistivity_at_300_K_m_K_per_kW": 20, "conductivity_at_300_K_with_part_of_the_scattering_W_per_m_K": {"the change of mass alone": 21.6, "the change of the bonds alone": 14.9}, "other_conductivities_W_per_m_K": {"at 200 K": {"pure": 36.4, "with_defects": 21.6}, "at 400 K": {"pure": 14.7, "with_defects": 11.2}, "at 600 K": {"pure": 8.43, "with_defects": 7.15}, "with boundaries that limit free paths to 20 nm, at 300 K": {"pure": 2.9, "with_defects": 2.31}, "with boundaries that limit free paths to 100 nm, at 300 K": {"pure": 6.35, "with_defects": 4.67}, "with boundaries that limit free paths to 1000 nm, at 300 K": {"pure": 13.5, "with_defects": 9.59}}, "below_which_half_of_the_heat_is_carried_by_relaxation_times_at_300_K": {"frequency_THz": {"pure": 0.91}, "free_path_nm": {"pure": 560}}, "mean_scattering_rates_of_phonons_at_300_K_per_ns": {"0.5 THz": {"by_the_defects": 0.1, "by_their_mass_alone": 0.00048, "by_their_bonds_alone": 0.1, "in_the_pure_crystal": 3.5}, "1 THz": {"by_the_defects": 5.5, "by_their_mass_alone": 0.013, "by_their_bonds_alone": 5.9, "in_the_pure_crystal": 6.1}, "1.5 THz": {"by_the_defects": 85, "by_their_mass_alone": 0.16, "by_their_bonds_alone": 87, "in_the_pure_crystal": 62}, "2 THz": {"by_the_defects": 54, "by_their_mass_alone": 0.16, "by_their_bonds_alone": 55, "in_the_pure_crystal": 83}}}, "lowest_resonance": "none up to 2.5 THz, below which over 90% of the pure crystal's heat is carried", "the_guest's_neighbours": [{"to": "4 Zn", "distance_Å": 2.5, "stretching_constant_eV_per_Å2": 7.1}], "Te's_neighbours_in_the_pure_crystal": [{"to": "4 Zn", "distance_Å": 2.63, "stretching_constant_eV_per_Å2": 3.7}], "principal_stiffnesses_against_moving_that_atom_alone_eV_per_Å2": {"Sn": [10.5, 10.5, 10.5], "Te in the pure crystal": [7.6, 7.6, 7.6]}}}, "agreement": "At 300 K, 1e20 of these defects per cm³ lower the mean conductivity by 24% in r²SCAN, 26% in HSE06 and 30% in PBEsol. So the methods agree closely on the added resistivity, whose largest value is 1.18 times the smallest. Beside that of the Te that it replaces, the guest's mean stiffness is 43% higher in r²SCAN, 41% higher in HSE06 and 38% higher in PBEsol. In every method the change of the bonds alone scatters more than that of mass. None of them has a resonance in the range that was searched.", "structure": {"host": {"cell_in_Å": {"r²SCAN": {"a": 6.114}, "HSE06": {"a": 6.138}, "PBEsol": {"a": 6.071}}, "sites_in_r²SCAN": [["Zn", "4a", 0.0, 0.0, 0.0], ["Te", "4c", 0.25, 0.25, 0.25]], "starting_structure": "a measured one from the Crystallography Open Database"}, "the_guest's_place_in_r²SCAN_as_fractions_of_the_cell": [0.249, 0.249, 0.25], "nearby_atoms_in_r²SCAN_in_Å_from_the_guest_with_x_along_a_and_y_in_the_plane_of_a_and_b": [["Sn", 0.0, 0.0, 0.0], ["Zn", -1.44, -1.44, -1.45], ["Zn", 1.45, 1.45, -1.45], ["Zn", 1.45, -1.44, 1.44], ["Zn", -1.44, 1.45, 1.44], ["Te", -3.07, -3.07, -0.02], ["Te", 0.02, -3.07, 3.07], ["Te", -3.07, 0.02, 3.07], ["Te", 3.08, 3.08, -0.02], ["Te", -3.07, -0.01, -3.08], ["Te", 0.02, 3.08, -3.08], ["Te", 3.08, -0.01, 3.07], ["Te", 3.08, -3.07, 0.01], ["Te", -0.01, -3.07, -3.08], ["Te", 3.08, 0.02, -3.08], ["Te", -3.07, 3.08, 0.02], ["Te", -0.01, 3.08, 3.08]]}, "notes": {"on all the methods": ["These values are for this defect alone, spread at random, with no clusters or precipitates. The higher concentrations may be far more than the crystal can dissolve.", "A charged defect comes with free carriers or with other defects that balance its charge, and their own scattering is left out, as is any heat that carriers conduct. For a shallow dopant, the free carriers can scatter more than the dopant does.", "The charge's pull on the ions is included only within the supercell. In 16 tests in r²SCAN, carrying it on to 11 Å by Coulomb's law typically raised the added resistivity by about 10% (from −4 to +21%), so it's probably a little low here, unless other charges screen that pull. The rates at the lowest frequencies typically rose by half, and at most nearly threefold, while some others fell. In 56 more tests it moved the lowest resonance by over 10% in about a tenth, and at most by a factor of two.", "Spin–orbit coupling is left out.", "In r²SCAN, the added resistivity at 1e20 per cm³ changes by 0.79% without the finest mesh of wavevectors, by relaxation times, and by 32% if the second neighbours' own force constants come from the strain alone. So the change in the bonds reaches far, and some of it probably lies beyond the atoms that were moved.", "The pure crystal's own force constants and scattering rates were calculated once beforehand, in 942 core-hours, which the runs below leave out.", "VASP prints its BRMIX warning once in a charged cell's first, rough run, since that starts from neutral atoms' density. That one is harmless."]}, "run_times": ["r²SCAN relaxation in VASP, 4 runs (64 to 216 atoms): 987 to 4,901 s each on 32 vCPUs (AMD EPYC, Intel Xeon).", "r²SCAN relaxation in VASP (64 atoms): 232 s on 16 vCPUs (AMD EPYC).", "r²SCAN force constants in VASP, 2 runs (64 atoms): 972 to 2,046 s each on 16 vCPUs (AMD EPYC).", "the change in the force constants, and the supercell's stability, 8 runs: 1 to 2 s each on 4 vCPUs (AMD EPYC).", "r²SCAN force constants in VASP, 2 runs (216 atoms): 7,431 to 9,300 s each on 32 vCPUs (AMD EPYC).", "the T-matrix, and the Boltzmann equation in phono3py, 3 runs: 303 to 509 s each on 16 vCPUs (AMD EPYC, Intel Xeon).", "the scattering's phase shifts, for any resonances, 3 runs: 77 to 81 s each on 16 vCPUs (Intel Xeon).", "HSE06 relaxation in VASP (64 atoms): 1,289 s on 32 vCPUs (AMD EPYC).", "HSE06 force constants in VASP, 2 runs (64 atoms): 1,940 to 1,978 s each on 32 vCPUs (AMD EPYC, Intel Xeon).", "PBEsol relaxation in VASP (64 atoms): 280 s on 16 vCPUs (AMD EPYC).", "PBEsol force constants in VASP (64 atoms): 845 s on 16 vCPUs (AMD EPYC)."]}